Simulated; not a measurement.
{"formula": "CaRh6GeAs3", "space_group": "P-6m2", "property": "electric field gradients and quadrupole couplings", "method": {"name": "r²SCAN", "program": "dft", "known_error": "In our tests on 74 crystals, 83 quadrupole couplings of various elements lay typically 10% from the measured ones, and within 25% four times in five, though small ones can be far off."}, "notes": ["The gradients are for atoms at rest. Vzz is the tensor's principal value of largest size. A coupling is the size of eQVzz/h, for the isotope's tabulated quadrupole moment Q (Stone, IAEA, INDC(NDS)-0833, 2021). A site's number counts its element's sites in the structure's order."], "caution": "Some of these results are doubtful; see the notes after them.", "structure": {"cell": {"a": 7.217, "c": 3.77}, "sites": [["Ca", "1a", 0, 0, 0], ["Rh", "3j", 0.536, 0.464, 0], ["Rh", "3k", 0.2002, 0.7998, 0.5], ["Ge", "1c", "1/3", "2/3", 0], ["As", "3k", 0.8114, 0.1886, 0.5]], "relaxed_in": "r²SCAN", "starting_structure": "a guess, made by putting other elements into another crystal's structure, and relaxing or resizing it with learned potentials"}, "values": {"sites": {"Ca": {"Vzz_1e21_V_per_m2": -0.83, "asymmetry": 0.0, "isotope": "43Ca", "quadrupole_coupling_size_MHz": 0.823, "highest_NQR_line_MHz": 0.176}, "Rh1": {"Vzz_1e21_V_per_m2": -4.62, "asymmetry": 0.49}, "Rh2": {"Vzz_1e21_V_per_m2": -2.14, "asymmetry": 0.41}, "Ge": {"Vzz_1e21_V_per_m2": -1.23, "asymmetry": 0.0, "isotope": "73Ge", "quadrupole_coupling_size_MHz": 5.81, "highest_NQR_line_MHz": 0.968}, "As": {"Vzz_1e21_V_per_m2": -5.5, "asymmetry": 0.84, "Vzz_axis": "at right angles to c", "isotope": "75As", "quadrupole_coupling_size_MHz": 41.4, "highest_NQR_line_MHz": 23.0}}}, "ground_state": {"method": "r²SCAN", "program": "dft", "energy_above_hull_meV_per_atom": 0, "magnetic_order": "none"}, "notes_on_the_results": {"notes": ["By Löwdin's projections, As's p orbital along the axis of Vzz holds 1.19 electrons, and the two across it 1.15 each on average. These counts move charge from anions to cations, so they compare only between sites with like neighbours, and to about 0.03 electron. In our tests an imbalance of under 0.2 electron followed the gradient poorly.", "At Ca, Rh1, Rh2 and Ge, a coarser mesh of k-points may change the gradient by up to a quarter, or by 0.04 × 10²¹ V/m² where it is small.", "Where the asymmetry is near 1, Vzz's sign and axis say little."]}, "run_times": {"this_property": ["r²SCAN single point with electric field gradients (11 atoms, 1,377 k-points): 24 s on 16 vCPUs (Intel Xeon).", "r²SCAN single point with electric field gradients (11 atoms, 637 k-points): 49 s on 4 vCPUs (Intel Xeon).", "r²SCAN single point (11 atoms, 637 k-points): 88 s on 4 vCPUs (Intel Xeon).", "Together these used 16 vCPU-minutes."]}}